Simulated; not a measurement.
{"formula": "HfTaGe", "space_group": "I4/mmm", "property": "relaxed structure and formation energy", "method": {"name": "r²SCAN", "program": "dft", "known_error": "On alloys and other crystals with few anions or none in our tests, it missed measured formation enthalpies by 0.05 eV per atom and volumes by 1.5% on average. Its competing phases and elements may have used any of our builds. Put on one zero, their energies agreed within 0.13 meV per atom in nine of ten, but about one magnetic run in fifty ended in another state."}, "notes": ["A learned potential took the relaxation's first steps, and DFT finished it. No distortion of lower symmetry was looked for, except any that an order of spins or orbitals brings, so the crystal may be unstable against one.", "The values with spin–orbit coupling rest on a further run, with no atom moved. All the others leave it out.", "The hull is built from a list of measured and predicted phases of these elements, in the same method. Most of those were relaxed by a learned potential and then loosely by DFT, which in a few left the potential's cell as it was.", "In our tests the cohesive energies of 22 transition metals missed by 0.4 eV per atom on average, and a compound carries its elements' errors in proportion.", "The states at the Fermi level are averaged over about 0.1 eV.", "The formation energy is relative to hcp Hf, bcc Ta and diamond Ge."], "values": {"formation_energy_eV_per_atom": -0.631, "energy_above_hull_meV_per_atom": 9, "cohesive_energy_eV_per_atom": 6.7, "band_gap_eV": 0.0, "states_at_fermi_level_per_eV_per_atom": 0.38, "unenhanced_sommerfeld_coefficient_mJ_per_K2_per_mol_of_atoms": 0.91, "density_g_per_cm3": 13.12, "volume_Å3_per_atom": 18.22, "magnetic_order": "none", "formation_energy_with_spin_orbit_eV_per_atom": -0.633, "band_gap_with_spin_orbit_eV": 0.0, "states_at_fermi_level_with_spin_orbit_per_eV_per_atom": 0.4, "dimensions_of_bonding": 3, "is_polar": false, "nearest_neighbours_Å": {"Ta–Ta": 2.73, "Hf–Ge": 2.77}, "neighbours": {"Hf": "5 Ge (1 at 2.77 and 4 at 2.79 Å), 4 Ta at 3.23 Å and 4 Hf at 3.49 Å", "Ta": "4 Ta at 2.73 Å, 4 Ge at 2.78 Å and 4 Hf at 3.23 Å [distorted cuboctahedron]", "Ge": "5 Hf (1 at 2.77 and 4 at 2.79 Å) and 4 Ta at 2.78 Å"}, "shortest_distances_of_other_pairs_Å": {"Ge–Ge": 3.86}, "lowest_mixture_of_other_formulas": [{"formula": "Hf3Ta2Ge3", "space_group": "P6_3/mcm", "share_of_atoms": 0.889, "formation_energy_eV_per_atom": -0.663, "structure_is_from": "Alexandria"}, {"formula": "Ta", "space_group": "P-42_1m", "share_of_atoms": 0.111, "formation_energy_eV_per_atom": -0.01, "lies_below_the_elements_reference": true, "structure_is_from": "the Materials Project"}], "energy_above_that_mixture_meV_per_atom": -41}, "structure": {"cell": {"a": 3.856, "c": 14.705}, "sites": [["Hf", "4e", 0, 0, 0.1761], ["Ta", "4c", 0, 0.5, 0], ["Ge", "4e", 0, 0, 0.3642]], "relaxed_in": "r²SCAN", "before_relaxation": {"source": "a calculated one from the Alexandria database", "space_group": "I4/mmm", "cell": {"a": 3.876, "c": 14.78}, "sites": [["Hf", "4e", 0, 0, 0.1764], ["Ta", "4c", 0, 0.5, 0], ["Ge", "4e", 0, 0, 0.3641]]}}, "notes_on_the_results": {"notes": ["The crystal lies 9 meV per atom above another structure of this formula, one built by analogy with a form of ZrMnGe, in space group Pnma. That structure has a formation energy of −0.641 eV per atom and 18.1 Å³ per atom, and is listed with 12 atoms in its primitive cell. On its own mesh of k-points, that structure's gap is zero in r²SCAN.", "The relaxed crystal is itself among the listed phases, one from Alexandria.", "No lower state came from starting with parallel spins."]}, "run_times": {"relaxation_and_ground_state": ["The learned potential PET-MAD, first guess at the structure, which DFT may not use (6 atoms): 11 s on 4 vCPUs (Intel Xeon).", "r²SCAN single point, 5 runs (6 atoms): from 6 s (400 k-points, light settings) to 31 s (400 k-points, spin-polarised, light settings) on 4 vCPUs (Intel Xeon), summing to 70 s.", "r²SCAN relaxation (6 atoms, 400 k-points, 5 steps): 20 s on 4 vCPUs (Intel Xeon).", "r²SCAN single point with band energies (6 atoms, 400 k-points, bands at 184 k-points): 42 s on 4 vCPUs (Intel Xeon).", "r²SCAN single point with density of states (6 atoms, 243 k-points, 1,944-point k-mesh for the density of states): 22 s on 4 vCPUs (Intel Xeon).", "r²SCAN+SOC single point with density of states (6 atoms, 243 k-points, 1,944-point k-mesh for the density of states): 25 s on 16 vCPUs (Intel Xeon).", "Together these used 18 vCPU-minutes."]}}